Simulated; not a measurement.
{"material": "amorphous In₈₁Zn₁₉ oxide", "nominal_atomic_percent": {"In": 33.68, "O": 58.42, "Zn": 7.9}, "how_its_cells_were_made": "The learned potential PET-MAD-S 1.6 cooled 6 melts of about 101 atoms (starting temperature 3100 to 3300 K) at 68 to 210 K/ps, with its pressure corrected to DFT's, to 45% of their starting temperature, and then to 300 K in a few ps. VASP, in r²SCAN+rVV10 without spin, then relaxed each glass's atoms and volume at 0 K. Springs kept the hot anions from pairing. So fast a quench leaves more disorder than a real glass has, and the composition may really crystallise or unmix.", "cell": "Number 2 of 6. One cell's values scatter about the glass's.", "atoms_in_the_cell": {"In": 34, "O": 59, "Zn": 8}, "structure": {"method": "A learned potential's quench, last relaxed in r²SCAN+rVV10 by our DFT code.", "cubic_cell_side_angstrom": 11.03, "positions_angstrom": {"In": [[6.23, 8.47, 0.71], [1.14, 4.62, 2.13], [6.82, 2.24, 7.31], [10.75, 2.63, 0.11], [7.7, 0.64, 1.39], [0.6, 9.44, 7.9], [3.75, 3.9, 7.72], [9.14, 7.58, 5.92], [4.39, 10.45, 2.18], [8.85, 9.3, 3.47], [4.05, 1.84, 5.02], [8.62, 7.67, 9.16], [9.16, 6.26, 1.92], [5.59, 2.37, 10.45], [9.19, 0.68, 9.14], [0.84, 2.48, 8.1], [3.58, 0.04, 7.51], [8.78, 4.45, 9.52], [9.91, 0.43, 5.9], [9.71, 9.58, 0.35], [6.55, 5.87, 7.14], [5.86, 5.43, 10.73], [3.28, 8.4, 9.86], [0.87, 5.74, 7.54], [1.68, 0.95, 2.99], [3.0, 0.54, 10.67], [6.14, 10.44, 9.14], [4.4, 3.55, 2.35], [1.27, 8.66, 1.99], [0.45, 6.57, 10.6], [6.98, 1.37, 4.33], [1.37, 3.75, 5.06], [6.34, 6.76, 3.6], [9.12, 4.23, 5.16]], "O": [[2.85, 2.09, 6.85], [4.9, 8.38, 2.36], [7.18, 3.13, 9.16], [2.33, 10.19, 9.2], [2.08, 10.08, 6.55], [0.11, 6.88, 6.08], [6.07, 3.8, 0.98], [8.3, 2.17, 2.66], [5.64, 3.99, 6.88], [8.33, 2.36, 5.78], [2.69, 2.76, 3.7], [6.16, 0.26, 2.74], [0.7, 4.55, 0.05], [1.62, 2.02, 10.12], [9.62, 0.72, 0.19], [1.5, 7.5, 8.83], [7.22, 5.93, 9.24], [8.62, 0.06, 4.36], [5.52, 2.86, 3.94], [10.64, 9.82, 2.22], [5.59, 0.96, 6.07], [1.88, 5.44, 3.89], [4.72, 7.11, 10.75], [10.13, 6.01, 8.93], [4.6, 9.9, 10.92], [4.97, 9.45, 7.67], [4.6, 1.06, 9.03], [10.88, 0.66, 7.74], [5.31, 6.81, 5.68], [7.27, 8.37, 4.64], [9.69, 7.43, 3.79], [3.36, 0.03, 4.03], [9.98, 2.74, 9.21], [2.21, 7.62, 0.49], [4.44, 4.07, 9.73], [6.93, 0.79, 10.57], [4.14, 1.72, 0.99], [7.66, 0.35, 7.86], [0.28, 1.31, 4.53], [2.74, 5.06, 6.29], [7.3, 9.0, 10.06], [9.61, 7.49, 0.1], [10.62, 4.05, 3.76], [3.1, 4.73, 1.2], [8.47, 5.57, 6.47], [1.88, 4.29, 8.66], [4.64, 5.67, 3.13], [0.6, 2.41, 1.93], [10.16, 9.42, 6.31], [7.97, 9.56, 1.58], [2.09, 8.13, 3.77], [7.06, 6.64, 1.42], [9.06, 4.35, 0.64], [0.01, 3.8, 6.6], [9.99, 9.53, 9.3], [2.3, 10.58, 1.52], [7.58, 7.88, 7.35], [0.24, 6.55, 1.88], [7.95, 5.17, 3.49]], "Zn": [[3.66, 5.93, 4.82], [10.11, 2.19, 3.25], [3.75, 6.71, 1.62], [0.59, 6.88, 4.22], [2.46, 9.51, 4.88], [6.07, 8.66, 6.25], [2.55, 3.9, 10.52], [7.67, 3.89, 2.04]]}}, "density": {"method": "The volume that VASP's r²SCAN+rVV10 gave after the learned potential's quench.", "known_error": "It was 4% from the measured density (root mean square) in 45 oxide glasses and dense films.", "g_per_cm3": 6.65}, "thermal_conductivity": {"method": "Calculated by the harmonic theory of Allen and Feldman, in r²SCAN+rVV10 without spin, by our plane-wave PAW DFT code. That relaxed the cell's atoms again at its volume, to 0.003 eV/Å, and found its force constants by perturbation theory, at 500 eV and Γ. They were interpolated to 4×4×4 wavevectors, with the long-ranged forces of the Born charges. A mode's diffusivity sums its couplings to the others by the heat flux, and we gave that sum's delta function a Gaussian's standard deviation of 0.94 meV, which is four spacings of the lower half of the modes. The modes have Bose–Einstein statistics, and the structure is frozen at every temperature. Anharmonicity, the long free paths of sound waves, any electrons' heat and a film's interfaces are left out.", "known_error": "It usually reads low, and it failed its check on films. For about 55 bulk oxide glasses at room temperature, it gave a median 0.8 of the measured value, and 0.65 to 1.1 for eight in ten. About a quarter of those were measured as diffusivities, which we multiplied by our own heat capacities. For 19 oxide and nitride films the median was 0.8 too, but that range was 0.5 to 1.6, and it predicted the changes between one laboratory's films no better than assuming none. In–Zn and In–Ga–Zn oxides read 0.45 to 0.75, and no oxide of Hf or Zr could be checked. Other temperatures are nearly unchecked, and the cold values can be much lower still, as Si₃N₄'s was at 100 K.", "at_300_k_w_per_m_k": 0.811, "along_x_y_and_z_at_300_k_w_per_m_k": [0.792, 0.77, 0.873], "by_temperature_w_per_m_k": {"100 K": 0.462, "150 K": 0.605, "200 K": 0.703, "250 K": 0.768, "300 K": 0.811, "400 K": 0.863, "500 K": 0.89, "600 K": 0.906}}, "dielectric_response": {"method": "Perturbation theory in r²SCAN+rVV10 by our DFT code, on a shifted 2×2×2 mesh, with the ions' part from the harmonic modes at Γ. One soft mode can dominate that part in a cell.", "known_error": "These weren't themselves checked against measurements. In 356 oxide cells both constants were a median 2% above those of a method in VASP, whose static constant erred by about 25% against measured oxides. That one was 1.6 to 1.8 times too high for five of nine films with much La or Zr, and only 0.4 to 0.6 of the four highest measured constants, those of Nb₂O₅, SrTa₂O₆, LaLuO₃ and a bismuth borate.", "electronic_dielectric_constant": 4.59, "static_dielectric_constant": 20.8, "mean_born_charges_e": {"In": 3.22, "O": -2.15, "Zn": 2.14}}, "notes_on_the_results": {"remarks": ["3 of the 6 melts showed Bragg peaks at first, and ended amorphous only when cooled again, faster."]}, "run_times": ["r²SCAN+rVV10 relaxation, perturbation theory with a field and Allen–Feldman sums in our DFT code (101 atoms): 764 s on 16 vCPUs (AMD EPYC)."]}